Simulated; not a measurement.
{"formula": "Ca3Sn2S7", "space_group": "P6_3", "property": "relaxed structure and formation energy", "method": {"name": "r²SCAN+rVV10", "program": "dft"}, "notes": ["A learned potential took the relaxation's first steps, and DFT finished it. No distortion of lower symmetry was looked for, except any that an order of spins or orbitals brings, so the crystal may be unstable against one.", "The values with spin–orbit coupling rest on a further run, with no atom moved. All the others leave it out.", "The hull is built from a list of measured and predicted phases of these elements, in the same method. Most of those were relaxed by a learned potential and then loosely by DFT, which in a few left the potential's cell as it was.", "A label such as Sn1 counts that element's sites, in the structure's order.", "The formation energy is relative to fcc Ca, grey Sn and orthorhombic S₈.", "The gap in r²SCAN+rVV10 is typically 20 to 30% too narrow, by our tests."], "structure": {"cell": {"a": 10.52, "c": 6.448}, "sites": [["Ca", "6c", 0.1237, 0.4113, 0], ["Sn", "2a", 0, 0, 0.0167], ["Sn", "2b", "1/3", "2/3", 0.5844], ["S", "2b", "1/3", "2/3", 0.2179], ["S", "6c", 0.057, 0.8449, 0.2652], ["S", "6c", 0.1099, 0.6243, 0.7484]], "relaxed_in": "r²SCAN+rVV10", "before_relaxation": {"source": "a calculated one from the Open Quantum Materials Database", "space_group": "P6_3", "cell": {"a": 10.642, "c": 6.493}, "sites": [["Ca", "6c", 0.1231, 0.4112, 0], ["Sn", "2a", 0, 0, 0.017], ["Sn", "2b", "1/3", "2/3", 0.5835], ["S", "2b", "1/3", "2/3", 0.2159], ["S", "6c", 0.0567, 0.8454, 0.2652], ["S", "6c", 0.1114, 0.6246, 0.7488]]}}, "values": {"formation_energy_eV_per_atom": -1.446, "energy_above_hull_meV_per_atom": 58, "cohesive_energy_eV_per_atom": 4.37, "band_gap_eV": 1.83, "gap_is_direct": true, "least_direct_gap_eV": 1.83, "density_g_per_cm3": 3.13, "volume_Å3_per_atom": 25.75, "magnetic_order": "none", "formation_energy_with_spin_orbit_eV_per_atom": -1.443, "band_gap_with_spin_orbit_eV": 1.83, "least_direct_gap_with_spin_orbit_eV": 1.83, "dimensions_of_bonding": 3, "is_polar": true, "nearest_neighbours_Å": {"Sn–S": 2.36, "Ca–S": 2.8}, "neighbours": {"Ca": "6 S at 2.80 to 2.86 Å [CaS₆ octahedron, angles 81 to 100°]", "Sn1": "6 S (3 at 2.56 and 3 at 2.57 Å) [SnS₆ octahedron, angles 85 to 95°]", "Sn2": "4 S (1 at 2.36 and 3 at 2.41 Å) [SnS₄ tetrahedron, angles 102 to 116°]", "S1": "1 Sn at 2.36 Å and 3 Ca at 2.85 Å", "S2": "2 Sn at 2.56 and 2.57 Å (78° apart) and 2 Ca at 2.84 and 2.85 Å", "S3": "1 Sn at 2.41 Å and 3 Ca (1 at 2.80, 1 at 2.83 and 1 at 2.86 Å)"}, "shortest_distances_of_other_pairs_Å": {"Sn–Sn": 3.22, "Ca–Sn": 3.65}, "lowest_mixture_of_other_formulas": [{"formula": "CaS", "space_group": "Fm-3m", "share_of_atoms": 0.5, "formation_energy_eV_per_atom": -2.485, "structure_is_from": "the Materials Project"}, {"formula": "SnS2", "space_group": "P-3m1", "share_of_atoms": 0.5, "formation_energy_eV_per_atom": -0.521, "structure_is_from": "the Materials Project"}], "energy_above_that_mixture_meV_per_atom": 58}, "notes_on_the_results": {"notes": ["Through its 6 S, Ca shares edges with 2 Ca and 2 Sn, and corners with 6 Ca (Ca–S–Ca 124 to 128°) and 4 Sn. Through its 6 S, Sn1 shares faces with 2 Sn, edges with 3 Ca, and corners with 6 Ca. Through its 4 S, Sn2 shares edges with 3 Ca, and corners with 6 Ca.", "Another structure of this formula, one from the Materials Project in space group Ima2, lies 2 meV per atom below the crystal, which counts as a tie, and its volume is about 2% larger.", "No moments survive from a start with parallel spins.", "The band gap is direct, at K."], "on_the_method": {"known_error": "On compounds with a large volume per atom in our tests, it missed measured formation enthalpies by 0.06 eV per atom and volumes by 1.7% on average. Its competing phases and elements may have used any of our builds. Put on one zero, their energies agreed within 0.13 meV per atom in nine of ten, but about one magnetic run in fifty ended in another state."}}, "run_times": {"relaxation_and_ground_state": ["The learned potential PET-MAD, first guess at the structure, which DFT may not use (24 atoms): 15 s on 4 vCPUs (Intel Xeon).", "r²SCAN+rVV10 single point, 2 runs (24 atoms): 12 s (96 k-points) and 14 s (36 k-points, spin-polarised) on 16 vCPUs (AMD EPYC).", "r²SCAN+rVV10 single point (24 atoms, 12 k-points): 13 s on 4 vCPUs (AMD EPYC).", "r²SCAN+rVV10 relaxation (24 atoms, 36 k-points, 5 steps): 20 s on 16 vCPUs (AMD EPYC).", "r²SCAN+rVV10 single point with band energies, 2 runs (24 atoms, 36 k-points): 14 s (bands at 17 k-points) and 20 s (bands at 36 k-points) on 16 vCPUs (AMD EPYC).", "r²SCAN+rVV10+SOC single point with band energies (24 atoms, 12 k-points, bands at 8 k-points): 23 s on 16 vCPUs (AMD EPYC).", "Together these used 29 vCPU-minutes."]}}